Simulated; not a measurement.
{"series": "C_S in monolayer MoS₂", "what_changes": "the biaxial strain", "about": "These values are gathered from the members' own records, and the series may have further members that aren't given here. A pair of members is compared in the methods that have both. The methods disagree on it if two put it in opposite orders, each by more than any stated margin, and it's otherwise too close to tell if one is within that margin. Signs are counted likewise. A percentage is null where the mean size is within the margin. Agreement between methods doesn't show that they're right.", "quantities": [{"quantity": "the neutral defect's formation energy, with every element from its own phase, in eV", "methods_and_checks": ["Plane-wave DFT, of single defects or pairs in free-standing monolayers, in cells of 72 to 252 sites at Γ, with no spin–orbit coupling. Each charge's lowest shape and spin was searched for, and charged cells are corrected to a lone defect. HSE06, r²SCAN+rVV10 and rev-vdW-DF2 are relaxed on their own lattices. The screened hybrid, whose exact exchange follows the sheet's screening, is a single point on HSE06's structure. X_Y is X on a site of Y, v a vacancy, ad an adatom and i an interstitial. The levels missed their lab check, by about 15% of the gap against 12 that were measured on substrates, and ordered those no better than chance. HSE06's type of doping was right in 24 of 26 cases. No formation energy was checked against a measurement."], "members": [{"member": "-2%", "HSE06": 4.0, "r²SCAN+rVV10": 3.88, "rev-vdW-DF2": 3.73}, {"member": "0%", "HSE06": 3.99, "r²SCAN+rVV10": 3.88, "rev-vdW-DF2": 3.74}, {"member": "+2%", "HSE06": 3.95, "r²SCAN+rVV10": 3.87, "rev-vdW-DF2": 3.73}, {"member": "+4%", "HSE06": 3.86, "r²SCAN+rVV10": 3.82, "rev-vdW-DF2": 3.71}], "agreement": {"margin": 0.1, "all methods": {"on_each_member's_sign": {"agree": 4, "disagree": 0}, "on_each_pair's_order": {"agree": 0, "disagree": 0, "too_close_to_tell": 6}}, "r²SCAN+rVV10 against HSE06": {"on_each_member's_sign": {"agree": 4, "disagree": 0}, "on_each_pair's_order": {"agree": 0, "disagree": 0, "too_close_to_tell": 6}, "mean_difference": -0.0875, "mean_absolute_difference_as_percent_of_the_mean_size": 2.2, "mean_absolute_difference_in_changes_between_members_as_percent_of_their_mean_size": null}, "rev-vdW-DF2 against HSE06": {"on_each_member's_sign": {"agree": 4, "disagree": 0}, "on_each_pair's_order": {"agree": 0, "disagree": 0, "too_close_to_tell": 6}, "mean_difference": -0.223, "mean_absolute_difference_as_percent_of_the_mean_size": 5.6, "mean_absolute_difference_in_changes_between_members_as_percent_of_their_mean_size": null}}}, {"quantity": "the (0/-1) level, in eV above the middle of each method's own gap", "methods_and_checks": ["Plane-wave DFT, of single defects or pairs in free-standing monolayers, in cells of 72 to 252 sites at Γ, with no spin–orbit coupling. Each charge's lowest shape and spin was searched for, and charged cells are corrected to a lone defect. HSE06, r²SCAN+rVV10 and rev-vdW-DF2 are relaxed on their own lattices. The screened hybrid, whose exact exchange follows the sheet's screening, is a single point on HSE06's structure. X_Y is X on a site of Y, v a vacancy, ad an adatom and i an interstitial. The levels missed their lab check, by about 15% of the gap against 12 that were measured on substrates, and ordered those no better than chance. HSE06's type of doping was right in 24 of 26 cases. No formation energy was checked against a measurement."], "members": [{"member": "-2%", "note": "HSE06's gap is 2.50 eV.", "HSE06": 0.16, "screened hybrid": 0.13, "r²SCAN+rVV10": 0.19, "rev-vdW-DF2": 0.3}, {"member": "0%", "note": "HSE06's gap is 2.22 eV.", "HSE06": 0.42, "screened hybrid": 0.37, "r²SCAN+rVV10": 0.4, "rev-vdW-DF2": 0.46}, {"member": "+2%", "note": "HSE06's gap is 1.75 eV.", "HSE06": 0.61, "screened hybrid": 0.5, "r²SCAN+rVV10": 0.52, "rev-vdW-DF2": 0.57}, {"member": "+4%", "note": "HSE06's gap is 1.29 eV.", "HSE06": 0.8, "screened hybrid": 0.67, "r²SCAN+rVV10": 0.66, "rev-vdW-DF2": 0.67}], "agreement": {"margin": 0.1, "all methods": {"on_each_member's_sign": {"agree": 4, "disagree": 0}, "on_each_pair's_order": {"agree": 5, "disagree": 0, "too_close_to_tell": 1}}, "screened hybrid against HSE06": {"on_each_member's_sign": {"agree": 4, "disagree": 0}, "on_each_pair's_order": {"agree": 6, "disagree": 0}, "mean_difference": -0.08, "mean_absolute_difference_as_percent_of_the_mean_size": 16.1, "mean_absolute_difference_in_changes_between_members_as_percent_of_their_mean_size": 17.1}, "r²SCAN+rVV10 against HSE06": {"on_each_member's_sign": {"agree": 4, "disagree": 0}, "on_each_pair's_order": {"agree": 6, "disagree": 0}, "mean_difference": -0.055, "mean_absolute_difference_as_percent_of_the_mean_size": 14.1, "mean_absolute_difference_in_changes_between_members_as_percent_of_their_mean_size": 27.5}, "rev-vdW-DF2 against HSE06": {"on_each_member's_sign": {"agree": 4, "disagree": 0}, "on_each_pair's_order": {"agree": 5, "disagree": 0, "too_close_to_tell": 1}, "mean_difference": 0.0025, "mean_absolute_difference_as_percent_of_the_mean_size": 17.6, "mean_absolute_difference_in_changes_between_members_as_percent_of_their_mean_size": 42.2}}}]}